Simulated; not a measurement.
{"formula": "Mn2Fe2Ru", "space_group": "C2/m", "property": "relaxed structure and formation energy", "method": {"name": "r²SCAN", "program": "dft", "known_error": "On magnetic metals in our tests, it missed measured formation enthalpies by 0.08 eV per atom and volumes by 2% on average. Its competing phases and elements may have used any of our builds. Put on one zero, their energies agreed within 0.13 meV per atom in nine of ten, but about one magnetic run in fifty ended in another state."}, "notes": ["A learned potential took the relaxation's first steps, and DFT finished it. No distortion of lower symmetry was looked for, except any that an order of spins or orbitals brings, so the crystal may be unstable against one.", "The hull is built from a list of measured and predicted phases of these elements, in the same method. Most of those were relaxed by a learned potential and then loosely by DFT, which in a few left the potential's cell as it was.", "In our tests the cohesive energies of 22 transition metals missed by 0.4 eV per atom on average, and a compound carries its elements' errors in proportion.", "The states at the Fermi level are averaged over about 0.1 eV.", "A label such as Mn1 counts that element's sites, in the structure's order.", "The formation energy is relative to antiferromagnetic δ-Mn (lower in r²SCAN than its usual form), ferromagnetic bcc Fe and hcp Ru.", "Our list of phases has no other structure of this formula, so none was compared.", "r²SCAN puts the magnetic metals Cr, Fe and Co too low in energy beside many of their compounds, so one that has been made can seem unstable, most of all where that element is among its competing phases. In our tests, the formation energies of CoSb, Co₂P, Zr₂Co, HfCo₂, FeGe, FeSi and Cr₃Si lay about 0.1 to 0.2 eV per atom above measured ones, but those of Pt's alloys with Cr or Fe (CrPt₃, FePt, FePt₃ and Fe₃Pt) lay about as far below.", "r²SCAN can give a metal moments that are too large, or that the real one lacks, and can choose the wrong order.", "r²SCAN's large moments on Mn made several metals' volumes over 5% too large in our tests."], "caution": "Some of these results are doubtful; see the notes after them.", "structure": {"cell": {"a": 14.704, "b": 3.061, "c": 5.826, "beta": 101.09}, "sites": [["Mn", "4i", -0.0045, 0, 0.2527], ["Mn", "4i", 0.2006, 0, 0.8498], ["Fe", "4i", 0.1998, 0, 0.3648], ["Fe", "4i", 0.3945, 0, 0.4622], ["Ru", "4i", 0.397, 0, 0.9393]], "relaxed_in": "r²SCAN", "before_relaxation": {"source": "a calculated one from the Alexandria database", "space_group": "C2/m", "cell": {"a": 15.379, "b": 2.548, "c": 5.959, "beta": 106.08}, "sites": [["Mn", "4i", 0.0186, 0, 0.2333], ["Mn", "4i", 0.2169, 0, 0.8063], ["Fe", "4i", 0.1839, 0, 0.3918], ["Fe", "4i", 0.4157, 0, 0.4178], ["Ru", "4i", 0.3837, 0, 0.9807]]}}, "values": {"formation_energy_eV_per_atom": 0.004, "energy_above_hull_meV_per_atom": 89, "cohesive_energy_eV_per_atom": 4.41, "band_gap_eV": 0.0, "states_at_fermi_level_per_eV_per_atom": 0.6, "unenhanced_sommerfeld_coefficient_mJ_per_K2_per_mol_of_atoms": 1.41, "density_g_per_cm3": 8.33, "volume_Å3_per_atom": 12.87, "magnetic_order": "antiferromagnetic", "kind_of_order_is_decided_in_this_method": true, "net_moment_μB_per_formula_unit": 0.0, "dimensions_of_bonding": 3, "is_polar": false, "nearest_neighbours_Å": {"Fe–Fe": 2.41, "Fe–Ru": 2.56, "Mn–Mn": 2.56, "Mn–Fe": 2.57}, "neighbours": {"Mn1": "5 Fe (4 at 2.59 and 1 at 2.95 Å), 4 Ru at 2.60 Å and 5 Mn at 2.83 to 3.06 Å", "Mn2": "5 Mn (2 at 2.56, 1 at 2.83 and 2 at 3.06 Å), 3 Ru (2 at 2.57 and 1 at 2.83 Å) and 6 Fe at 2.57 to 3.00 Å", "Fe1": "5 Fe (2 at 2.41, 2 at 2.47 and 1 at 2.81 Å), 2 Ru at 2.56 Å and 5 Mn at 2.60 to 3.00 Å", "Fe2": "6 Fe (2 at 2.41 and 4 at 2.81 to 3.06 Å), 6 Mn (2 at 2.57 and 4 at 2.59 Å) and 2 Ru at 2.77 and 3.05 Å", "Ru": "4 Fe (2 at 2.56, 1 at 2.77 and 1 at 3.05 Å), 7 Mn (2 at 2.57, 4 at 2.60 and 1 at 2.83 Å) and 3 Ru (1 at 2.98 and 2 at 3.06 Å)"}, "lowest_mixture_of_other_formulas": [{"formula": "Mn3Ru", "space_group": "P4/mmm", "share_of_atoms": 0.4, "formation_energy_eV_per_atom": -0.151, "structure_is_from": "our own calculations"}, {"formula": "Fe", "share_of_atoms": 0.4}, {"formula": "MnRu", "space_group": "Pm-3m", "share_of_atoms": 0.2, "formation_energy_eV_per_atom": -0.122, "structure_is_by_analogy": true}], "energy_above_that_mixture_meV_per_atom": 89}, "notes_on_the_results": {"notes": ["The crystal's relaxation moved far from the starting structure."]}, "run_times": {"relaxation_and_ground_state": ["The learned potential PET-OMat, first guess at the structure, which DFT may not use (10 atoms): 7 s on 4 vCPUs (AMD EPYC).", "r²SCAN single point (10 atoms, 108 k-points, spin-polarised): 96 s on 4 vCPUs (Intel Xeon).", "r²SCAN single point, 3 runs (10 atoms, 405 k-points, spin-polarised, light settings): 37 to 95 s each on 16 vCPUs, summing to 3.0 min.", "r²SCAN relaxation, 8 runs (spin-polarised): from 17 s (10 atoms, 360 k-points, 4 steps) to 3.9 min (10 atoms, 360 k-points, 16 steps) on 16 vCPUs, summing to 9.3 min.", "r²SCAN single point, 67 runs (spin-polarised): from 9 s (10 atoms, 405 k-points, light settings) to 67 s (20 atoms, 200 k-points, light settings) on 16 vCPUs, summing to 29 min.", "r²SCAN single point with band energies (20 atoms, 400 k-points, bands at 270 k-points, spin-polarised): 1.9 min on 16 vCPUs (Intel Xeon).", "Together these used 12 vCPU-hours."]}}